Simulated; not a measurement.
{"formula": "DyIrGe2", "space_group": "Immm", "property": "electric field gradients and quadrupole couplings", "method": {"name": "r²SCAN", "program": "our DFT code", "known_error": "These runs use's own PAW data, which differ from the ground state's."}, "notes": ["The gradients are for atoms at rest. Vzz is the tensor's principal value of largest size. A coupling is the size of eQVzz/h, for the isotope's tabulated quadrupole moment Q (Stone, IAEA, INDC(NDS)-0833, 2021). A site's number counts its element's sites in the structure's order.", "Spin–orbit coupling is left out, which can move the gradients at and beside Ir. In our tests it moved some heavy elements' by next to nothing, and Bi's in Bi₂Se₃ by over half.", "In our tests on five metals of lanthanides with 4f in the core, each relaxed in both codes, our DFT code's and VASP's gradients at atoms other than the lanthanide and Pt differed by up to a quarter, and small ones and their asymmetries by more.", "Any hyperfine field from the 4f moments of Dy is left out.", "The remaining notes are on the crystal's structure and ground state.", "Dy is calculated as trivalent, with its 4f electrons held in the core, so their moment and levels are left out. Its PAW file is pslibrary's, regenerated with an added f projector that was set by agreement with VASP.", "The ground state's values with spin–orbit coupling are our DFT code's without it, plus the changes that VASP finds in r²SCAN, since our DFT code can't add it with our PAW files that hold 4f electrons in the core."], "caution": "Some of these results are doubtful; see the notes after them.", "structure": {"cell": {"a": 4.252, "b": 8.828, "c": 16.055}, "sites": [["Dy", "4g", 0, 0.2395, 0], ["Dy", "4i", 0, 0, 0.2057], ["Ir", "8l", 0, 0.2486, 0.3549], ["Ge", "4i", 0, 0, 0.4227], ["Ge", "4j", 0.5, 0, 0.0766], ["Ge", "8l", 0, 0.3461, 0.2013]], "relaxed_in": "r²SCAN", "starting_structure": "a calculated one from the Materials Project"}, "values": {"sites": {"Dy1": {"Vzz_1e21_V_per_m2": null}, "Dy2": {"Vzz_1e21_V_per_m2": null}, "Ir": {"Vzz_1e21_V_per_m2": -15.3, "asymmetry": 0.75, "Vzz_axis": "towards a neighbouring Ge", "isotope": "191Ir", "quadrupole_coupling_size_MHz": 302, "highest_NQR_line_MHz": 164}, "Ge1": {"Vzz_1e21_V_per_m2": -15.4, "asymmetry": 0.35, "isotope": "73Ge", "quadrupole_coupling_size_MHz": 73.0, "highest_NQR_line_MHz": 12.0}, "Ge2": {"Vzz_1e21_V_per_m2": -6.73, "asymmetry": 0.17, "isotope": "73Ge", "quadrupole_coupling_size_MHz": 31.9, "highest_NQR_line_MHz": 5.31}, "Ge3": {"Vzz_1e21_V_per_m2": 11.6, "asymmetry": 0.33, "isotope": "73Ge", "quadrupole_coupling_size_MHz": 55.0, "highest_NQR_line_MHz": 9.09}}}, "ground_state": {"method": "r²SCAN", "program": "our DFT code", "energy_above_hull_meV_per_atom": 0, "magnetic_order_without_4f_moments": "none"}, "notes_on_the_results": {"notes": ["In 10²¹ V/m², Vzz comes out as +14.7 (asymmetry 0.58) at Dy1 and −6.41 (asymmetry 0.67) at Dy2. That isn't given as a value, since the 4f electrons are frozen as a round shell, which leaves out their own gradient.", "By Löwdin's projections in our DFT code, Ir's d orbitals hold 8.09 electrons, and dxy + dx²−y² − (dxz + dyz)/2 − dz² is −0.01, with z along the axis of Vzz. These counts move charge from anions to cations, so they compare only between sites with like neighbours, and to about 0.03 electron. A positive imbalance makes Vzz more positive, but uneven p orbitals, which aren't counted, often outweigh it.", "The gradient at Ir is less sure than the known error says.", "At Ge1, Ge2 and Ge3, a coarser mesh of k-points may change the gradient by up to a quarter, or by 0.04 × 10²¹ V/m² where it is small."]}, "run_times": {"this_property": ["Our DFT code, r²SCAN single point with electric field gradients (16 atoms, 640 k-points): 3.4 min on 4 vCPUs (Intel Xeon).", "Our DFT code, r²SCAN single point with electric field gradients on a coarser k-mesh as a check (16 atoms, 288 k-points): 42 s on 4 vCPUs (Intel Xeon).", "Our DFT code, r²SCAN single point (16 atoms, 288 k-points): 22 s on 16 vCPUs (AMD EPYC).", "Together these used 22 vCPU-minutes."]}}